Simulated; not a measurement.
{"formula": "C8H7F3O", "space_group": "P2_12_12_1", "property": "orbital make-up of the electronic states", "method": {"name": "r²SCAN+rVV10, with Löwdin's projections of the states", "program": "our DFT code", "known_error": "In our tests on 61 crystals, our DFT code and VASP agreed within 0.05 eV on a centre and 1 point on a share nine times in ten, but another choice of orbitals often changes a share by 10 to 60% of itself, and typically moves a centre by 0.1 eV, or by 0.3 for an early metal's d and 0.7 for a metal's p."}, "notes": ["Our DFT code projects the states on free atoms' orbitals, made orthogonal by Löwdin's method, and our own script averages over energy, so counts and shares are approximate.", "A shell's centre is the mean energy of the middle 80% of its filled states, over all its element's atoms, and its marks are the means around their 10% and 90% points. Its count includes its share of the bonds, so a formally empty shell has one too.", "What a shell has below the lowest energy that is counted, as in the 2s bands of N, O and F, is left out, so its count can be short.", "Energies are from the valence-band top, and states are counted down to −12 eV. A shell may have gaps between its marks, so its centre is a mean and needn't be a level. Weight in a distant band can pull a mark far out, and the centre too.", "The shares of the highest filled and the lowest empty state are means over any states that are degenerate with them. Those within 0.3 eV can differ, since a flatter band nearby can outweigh that state.", "The rest of the states lies in shells that aren't named, such as most elements' outer s, or in no orbital, as between the atoms.", "The remaining notes are on the crystal's structure and ground state.", "In a crystal of molecules, the gap in r²SCAN+rVV10 was typically 35 to 45% narrower than by G₀W₀ in our tests."], "structure": {"cell": {"a": 4.7, "b": 9.689, "c": 16.3}, "sites": [["C", "4a", 0.037, 0.1285, 0.4021], ["C", "4a", 0.0505, 0.5717, 0.2454], ["C", "4a", 0.0267, 0.2297, 0.758], ["C", "4a", 0.0637, 0.4972, 0.0546], ["C", "4a", 0.1198, 0.652, 0.1773], ["C", "4a", 0.0935, 0.3113, 0.8255], ["C", "4a", 0.1935, 0.5897, 0.3192], ["C", "4a", 0.1696, 0.2474, 0.684], ["H", "4a", -0.0187, 0.2962, 0.8828], ["H", "4a", 0.1375, 0.6517, 0.737], ["H", "4a", 0.1178, 0.9955, 0.259], ["H", "4a", 0.1358, 0.5271, 0.3718], ["H", "4a", 0.1205, 0.1812, 0.6323], ["H", "4a", 0.1737, 0.2493, 0.4899], ["H", "4a", 0.2634, 0.1126, 0.3892], ["O", "4a", 0.001, 0.7399, 0.0429], ["F", "4a", 0.0196, 0.3836, 0.0996], ["F", "4a", 0.0752, 0.9807, 0.517], ["F", "4a", 0.156, 0.4979, 0.5367]], "relaxed_in": "r²SCAN+rVV10", "starting_structure": "a measured one from the Crystallography Open Database"}, "values": {"filled_shells": {"C 2p": {"electrons_per_atom": 2.7, "centre_eV": -4.56, "lower_mark_eV": -9.4, "upper_mark_eV": -0.5}, "H 1s": {"electrons_per_atom": 0.6, "centre_eV": -5.4, "lower_mark_eV": -9.4, "upper_mark_eV": -2.4}, "O 2p": {"electrons_per_atom": 4.7, "centre_eV": -4.35, "lower_mark_eV": -8.8, "upper_mark_eV": -1.6}, "F 2p": {"electrons_per_atom": 5.2, "centre_eV": -5.99, "lower_mark_eV": -9.7, "upper_mark_eV": -4.2}}, "shares_within_0.3_eV_of_the_valence_band_top_percent": {"C 2p": 96, "H 1s": 1, "F 2p": 1, "O 2p": 1, "the rest": 1}, "shares_within_0.3_eV_of_the_conduction_band_bottom_percent": {"C 2p": 89, "H 1s": 2, "F 2p": 1, "the rest": 8}, "shares_of_the_highest_filled_state_percent": {"C 2p": 97, "H 1s": 1, "F 2p": 1, "the rest": 1}, "shares_of_the_lowest_empty_state_percent": {"C 2p": 88, "H 1s": 2, "F 2p": 1, "the rest": 9}}, "ground_state": {"method": "r²SCAN+rVV10", "program": "our DFT code", "energy_above_hull_meV_per_atom": 229, "magnetic_order": "none"}, "run_times": {"this_property": ["Our DFT code, r²SCAN+rVV10 single point with density of states (76 atoms, 54 k-points, 288-point k-mesh for the density of states): 8.9 min on 16 vCPUs (Intel Xeon)."]}}